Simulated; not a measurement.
{"formula": "YbNb3O6", "space_group": "P6_322", "property": "altermagnetism and spin splitting", "method": {"name": "r²SCAN", "program": "dft", "known_error": "Its classing of a given order agreed with a second analysis for all 137 antiferromagnets in our tests, and r²SCAN overstated the largest splitting by 40% in the one metal that we set against photoemission (Yang et al., arXiv:2405.12575)."}, "notes": ["These values belong to the calculated collinear order, which may well not be the real one, and another order would have others.", "The remaining notes are on the crystal's structure and ground state.", "r²SCAN binds trivalent Yb too weakly, by about 0.6 eV for each Yb atom beyond its usual error, and divalent YbCl₂ by 0.4, in our tests against measurement. It also puts Yb's filled 4f levels too high, which narrows the gap of a compound of divalent Yb or closes it.", "r²SCAN can give a metal moments that are too large, or that the real one lacks, and can choose the wrong order."], "caution": "The crystal's structure or ground state is in some doubt; see the notes after the results.", "structure": {"cell": {"a": 5.073, "c": 11.503}, "sites": [["Yb", "2c", "1/3", "2/3", 0.25], ["Nb", "6g", 0.3304, 0, 0], ["O", "12i", 0.0059, 0.3403, 0.3888]], "relaxed_in": "r²SCAN", "starting_structure": "a guess, made by putting other elements into another crystal's structure, and relaxing or resizing it with learned potentials"}, "values": {"is_altermagnet": true, "largest_spin_moment_within_a_sphere_μB": 0.58, "wave_type": "g", "mean_splitting_in_the_top_1_eV_of_filled_states_eV": 0.008, "mean_splitting_in_the_bottom_1_eV_of_empty_states_eV": 0.004, "largest_splitting_in_those_filled_states_eV": 0.062, "largest_spin_polarisation_of_a_current_percent": 0, "is_clearly_below_other_sorts_of_order": false, "best_other_order_less_best_altermagnet_meV_per_magnetic_atom": -0.1}, "ground_state": {"method": "r²SCAN", "program": "dft", "energy_above_hull_meV_per_atom": 0, "magnetic_order": "antiferromagnetic", "kind_of_order_is_decided_in_this_method": false}, "notes_on_the_results": {"notes": ["In the calculated order, spins are parallel out to 5.07 Å, and opposed in all of the Yb–Yb pairs at 6.45 Å and in all at 8.21 Å. The real crystal's pattern can be another.", "It is an altermagnet, of g-wave type. No translation or inversion takes one spin's atoms to the other's, but a sixfold screw rotation does. So the two spins' bands are split, with a sign that changes across four surfaces through Γ. Of the orders that were searched, the best that isn't an altermagnet lies within 4 meV per Yb of it, which is too close to rank. An order that alternates from cell to cell is no altermagnet. For each of the 3 distinct ways to double the cell, the one that is most like this order was also run, with no atom moved from this order's own relaxed structure. The lowest of those, which alternates across the (101) planes, lies within 4 meV per Yb of it, which is too close to rank. The energy that is given for the best other order counts the lowest of the doubled cells too.", "The splittings leave out spin–orbit coupling, and are between each band and the same band of the other spin at its k-point. A mean splitting is over a mesh of 251 k-points that is skewed to keep off the planes where symmetry allows no splitting. The largest splitting found in the top 1 eV of the filled states is 0.062 eV, between −0.87 and −0.81 eV from the Fermi level, at a point near k = (0.31, 0.22, 0.25). Bands are paired in order of energy, which understates a splitting where they cross. By its symmetry, a current is unpolarised in every direction. Here k is in the reciprocal axes of the conventional cell.", "The remaining notes are on the crystal's structure and ground state.", "The magnetic order is undecided, since the lowest states are too close to rank with confidence.", "With an open 4f shell on Yb, the crystal may really have a gap: in our tests r²SCAN left none in NaYbS₂, to which HSE06 gave 2.2 eV."]}, "run_times": {"this_property": ["r²SCAN single point with band energies (20 atoms, 400 k-points, bands at 125 k-points, spin-polarised): 87 s on 16 vCPUs (AMD EPYC).", "r²SCAN single point, 4 runs (spin-polarised): from 63 s (20 atoms, 192 k-points) to 2.9 min (40 atoms, 96 k-points) on 16 vCPUs (Intel Xeon), summing to 8.7 min.", "Together these used 2.7 vCPU-hours."]}}